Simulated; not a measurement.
{"formula": "Nd3NiAlS7", "space_group": "P6_3", "property": "surface energy and band edges", "of": {"face": "(1 1 -2 1)", "terminations": ["half a plane of S, with NiS at 0.24 Å beneath it as cut", "half a plane of S, with S at 0.47 Å beneath it as cut"]}, "method": {"name": "r²SCAN on a slab", "program": "our DFT code"}, "notes": ["The cut leaves half of one plane on each side, and a face that ends in a whole plane can have very different values.", "The cut breaks 10.3 Nd–S (2.84 to 3.08 Å), 2.2 Ni–S (2.44 to 2.53 Å) and 0.7 Al–S (2.25 Å) bonds per nm², for the two new faces together.", "The slab's two sides differ, so its energy and stress are their means, and any pair of numbers is in the order of the terminations.", "The slab is bare and stoichiometric. A learned potential (PET-OMat) chose its cut.", "The remaining notes are on the crystal's structure and ground state.", "Nd is calculated as trivalent, with its 4f electrons held in the core, so their moment and levels are left out. Its PAW file is pslibrary's, regenerated with an added f projector that was set by agreement with VASP.", "r²SCAN can choose the wrong magnetic order, or give one to a crystal that really has none."], "caution": "Some of these results are doubtful; see the notes after them.", "structure": {"cell": {"a": 9.877, "c": 6.203}, "sites": [["Nd", "6c", 0.1538, 0.3759, 0], ["Ni", "2a", 0, 0, 0.3219], ["Al", "2b", "1/3", "2/3", 0.4237], ["S", "2b", "1/3", "2/3", 0.7821], ["S", "6c", 0.0952, 0.2264, 0.5834], ["S", "6c", 0.0943, 0.5709, 0.2787]], "relaxed_in": "r²SCAN", "starting_structure": "a calculated one from the Materials Project", "slab": {"atoms": 120, "thickness_A": 19.3, "surface_cell": {"a": 11.66, "b": 11.66, "gamma": 94.3}}}, "values": {"mean_surface_energy_J_per_m2": null, "ionisation_energy_eV": null, "electron_affinity_eV": null}, "ground_state": {"method": "r²SCAN", "program": "our DFT code", "energy_above_hull_meV_per_atom": 0, "magnetic_order_without_4f_moments": "antiferromagnetic"}, "notes_on_the_results": {"notes": ["Those differ slightly, which adds to the error of any difference between the runs, and can by itself fail a check.", "As cut, the slab has an electric field inside, from a polar cut or from charge that passes between its sides, and it wasn't relaxed. Another termination of this face needn't have one. Such a field tilts a slab's levels, and makes its energy depend on its thickness. So its figures are unreliable, and none is given as a value.", "The remaining notes are on the crystal's structure and ground state.", "Without a U, the gap in r²SCAN of a compound with moments on an open d shell can be several times too narrow."], "on_the_method": {"known_error": "None applies, since it gives no value."}}, "run_times": {"this_property": ["The learned potential PET-OMat, first guess at the structure, which DFT may not use (24 atoms): 9 s on 4 vCPUs (Intel Xeon).", "The learned potential PET-OMat, screening and relaxations of candidate slabs, 5 runs: from 64 s (at most 96 atoms, 1 face) to 10 min (at most 96 atoms, 13 faces) on 16 vCPUs (AMD EPYC), summing to 20 min.", "Our DFT code, r²SCAN relaxation in a fixed cell, 4 runs (spin-polarised, cell with vacuum): from 71 s (48 atoms, 6 k-points, 6 steps) to 3.8 min (72 atoms, 12 k-points, 6 steps) on 16 vCPUs (AMD EPYC), summing to 9.4 min.", "Our DFT code, r²SCAN single point, 23 runs (spin-polarised): from 15 s (24 atoms, 36 k-points) to 22 min (96 atoms, 30 k-points, cell with vacuum) on 16 vCPUs (AMD EPYC), summing to 88 min.", "Our DFT code, r²SCAN single point (120 atoms, 25 k-points, spin-polarised, cell with vacuum): 13 min on 32 vCPUs (AMD EPYC).", "Our DFT code, r²SCAN single point with band energies, 3 runs (spin-polarised): from 16 s (24 atoms, 36 k-points, bands at 1 k-point) to 4.3 min (72 atoms, 36 k-points, bands at 6 k-points, cell with vacuum) on 16 vCPUs (AMD EPYC), summing to 8.6 min.", "Our DFT code, HSE06 single point with band energies (24 atoms, 36 k-points, bands at 2 k-points, spin-polarised): 17 min on 16 vCPUs (AMD EPYC).", "Our DFT code, HSE06 single point, unfinished (48 atoms, 6 k-points, spin-polarised, cell with vacuum): 6.7 h on 16 vCPUs (AMD EPYC).", "Our DFT code, HSE06 single point, unfinished (48 atoms, 9 k-points, spin-polarised, cell with vacuum): 5.0 h on 32 vCPUs (AMD EPYC).", "Our DFT code, r²SCAN single point, 2 runs (72 atoms, spin-polarised, cell with vacuum): 6.6 min (9 k-points) and 18 min (36 k-points) on 16 vCPUs (AMD EPYC).", "Our DFT code, r²SCAN relaxation in a fixed cell, 2 runs (spin-polarised, cell with vacuum): 11 min (48 atoms, 4 k-points, 6 steps) and 30 min (72 atoms, 9 k-points, 9 steps) on 16 vCPUs (AMD EPYC).", "Together these used 329 vCPU-hours.", "These runs were for 8 cuts of its faces together."]}}